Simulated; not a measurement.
{"series": "Loss of NiPr2 from MMe2(NiPr2) as a radical, in the gas", "what_changes": "the central atom, M", "about": "These values are gathered from the members' own records, and the series may have further members that aren't given here. A pair of members is compared in the methods that have both. The methods disagree on it if two put it in opposite orders, each by more than any stated margin, and it's otherwise too close to tell if one is within that margin. Signs are counted likewise. A percentage is null where the mean size is within the margin. Agreement between methods doesn't show that they're right.", "quantities": [{"quantity": "the reaction's enthalpy at 298 K, in kJ/mol", "methods_and_checks": ["Single points, in Gaussian bases, on PBE0-D3(BJ) structures, with shared vibrational and spin–orbit terms. CCSD(T) is in a triple-zeta basis, with MP2's correction to quadruple zeta. A member may never have been made. The check that follows covers only the members that are marked as within it. On 36 measured main-group bond enthalpies (nearly all to H, halogens or alkyls, and none of them to Ga or In), ωB97M-V is off by a mean of 10 kJ/mol (3.1%), and passes the marks that were set beforehand."], "members": [{"member": "BMe2(NiPr2)", "ωB97M-V": 503.6, "PBE0-D3(BJ)": 478.9, "r²SCAN-D4": 456.6, "ωB97M(2)": 505.6, "CCSD(T)": 501.9}, {"member": "AlMe2(NiPr2)", "ωB97M-V": 396.9, "PBE0-D3(BJ)": 366.1, "r²SCAN-D4": 357.0, "ωB97M(2)": 394.4, "CCSD(T)": 392.7}, {"member": "GaMe2(NiPr2)", "ωB97M-V": 326.3, "PBE0-D3(BJ)": 311.4, "r²SCAN-D4": 300.5, "ωB97M(2)": 336.2, "CCSD(T)": 339.6}, {"member": "InMe2(NiPr2)", "ωB97M-V": 262.4, "PBE0-D3(BJ)": 244.9, "r²SCAN-D4": 232.0, "ωB97M(2)": 269.3, "CCSD(T)": 269.2}, {"member": "PMe2(NiPr2)", "ωB97M-V": 291.4, "PBE0-D3(BJ)": 272.2, "r²SCAN-D4": 251.6, "ωB97M(2)": 293.3, "CCSD(T)": 285.5}, {"member": "AsMe2(NiPr2)", "ωB97M-V": 229.8, "PBE0-D3(BJ)": 219.7, "r²SCAN-D4": 201.8, "ωB97M(2)": 239.9, "CCSD(T)": 233.4}, {"member": "SbMe2(NiPr2)", "ωB97M-V": 215.1, "PBE0-D3(BJ)": 204.8, "r²SCAN-D4": 188.2, "ωB97M(2)": 224.1, "CCSD(T)": 219.3}, {"member": "BiMe2(NiPr2)", "ωB97M-V": 171.9, "PBE0-D3(BJ)": 164.4, "r²SCAN-D4": 149.9, "ωB97M(2)": 181.8, "CCSD(T)": 179.1}], "agreement": {"margin": 4.0, "all methods": {"on_each_member's_sign": {"agree": 8, "disagree": 0}, "on_each_pair's_order": {"agree": 28, "disagree": 0}}, "PBE0-D3(BJ) against ωB97M-V": {"on_each_member's_sign": {"agree": 8, "disagree": 0}, "on_each_pair's_order": {"agree": 28, "disagree": 0}, "mean_difference": -16.9, "mean_absolute_difference_as_percent_of_the_mean_size": 5.6, "mean_absolute_difference_in_changes_between_members_as_percent_of_their_mean_size": 7.5}, "r²SCAN-D4 against ωB97M-V": {"on_each_member's_sign": {"agree": 8, "disagree": 0}, "on_each_pair's_order": {"agree": 28, "disagree": 0}, "mean_difference": -32.5, "mean_absolute_difference_as_percent_of_the_mean_size": 10.8, "mean_absolute_difference_in_changes_between_members_as_percent_of_their_mean_size": 8.1}, "ωB97M(2) against ωB97M-V": {"on_each_member's_sign": {"agree": 8, "disagree": 0}, "on_each_pair's_order": {"agree": 28, "disagree": 0}, "mean_difference": 5.9, "mean_absolute_difference_as_percent_of_the_mean_size": 2.2, "mean_absolute_difference_in_changes_between_members_as_percent_of_their_mean_size": 4.3}, "CCSD(T) against ωB97M-V": {"on_each_member's_sign": {"agree": 8, "disagree": 0}, "on_each_pair's_order": {"agree": 28, "disagree": 0}, "mean_difference": 2.91, "mean_absolute_difference_as_percent_of_the_mean_size": 2.0, "mean_absolute_difference_in_changes_between_members_as_percent_of_their_mean_size": 6.1}}}, {"quantity": "the length of the bond that breaks, in Å", "methods_and_checks": ["Relaxed in PBE0-D3(BJ), in the DFT code. On 33 measured gas-phase bond lengths, PBE0-D3(BJ) is off by a mean of 0.009 Å (0.5%), and passes the marks that were set beforehand."], "members": [{"member": "BMe2(NiPr2)", "PBE0-D3(BJ)": 1.407}, {"member": "AlMe2(NiPr2)", "PBE0-D3(BJ)": 1.788}, {"member": "GaMe2(NiPr2)", "PBE0-D3(BJ)": 1.829}, {"member": "InMe2(NiPr2)", "PBE0-D3(BJ)": 2.04}, {"member": "PMe2(NiPr2)", "PBE0-D3(BJ)": 1.692}, {"member": "AsMe2(NiPr2)", "PBE0-D3(BJ)": 1.842}, {"member": "SbMe2(NiPr2)", "PBE0-D3(BJ)": 2.028}, {"member": "BiMe2(NiPr2)", "PBE0-D3(BJ)": 2.138}]}]}